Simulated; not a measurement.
{"formula": "Sc8Ni2Ir", "space_group": "C2/m", "property": "electric field gradients and quadrupole couplings", "method": {"name": "r²SCAN", "program": "our DFT code", "known_error": "These runs use's own PAW data, which differ from the ground state's."}, "notes": ["The gradients are for atoms at rest. Vzz is the tensor's principal value of largest size. A coupling is the size of eQVzz/h, for the isotope's tabulated quadrupole moment Q (Stone, IAEA, INDC(NDS)-0833, 2021). A site's number counts its element's sites in the structure's order.", "Spin–orbit coupling is left out, which can move the gradients at and beside Ir. In our tests it moved some heavy elements' by next to nothing, and Bi's in Bi₂Se₃ by over half."], "caution": "Some of these results are doubtful; see the notes after them.", "structure": {"cell": {"a": 15.691, "b": 4.68, "c": 6.246, "beta": 109.2}, "sites": [["Sc", "4i", 0.0979, 0, 0.4514], ["Sc", "4i", 0.1719, 0, 0.9739], ["Sc", "4i", 0.3047, 0, 0.6916], ["Sc", "4i", 0.4666, 0, 0.2079], ["Ni", "4i", 0.3182, 0, 0.3063], ["Ir", "2a", 0, 0, 0]], "relaxed_in": "r²SCAN", "starting_structure": "a guess, made by putting other elements into another crystal's structure, and relaxing or resizing it with learned potentials"}, "values": {"sites": {"Sc1": {"Vzz_1e21_V_per_m2": 3.64, "asymmetry": 0.75, "isotope": "45Sc", "quadrupole_coupling_size_MHz": 19.4, "highest_NQR_line_MHz": 3.91}, "Sc2": {"Vzz_1e21_V_per_m2": -2.62, "asymmetry": 0.06, "isotope": "45Sc", "quadrupole_coupling_size_MHz": 14.0, "highest_NQR_line_MHz": 2.99}, "Sc3": {"Vzz_1e21_V_per_m2": -0.87, "asymmetry": 0.08, "isotope": "45Sc", "quadrupole_coupling_size_MHz": 4.63, "highest_NQR_line_MHz": 0.991}, "Sc4": {"Vzz_1e21_V_per_m2": 2.65, "asymmetry": 0.3, "isotope": "45Sc", "quadrupole_coupling_size_MHz": 14.1, "highest_NQR_line_MHz": 2.99}, "Ni": {"Vzz_1e21_V_per_m2": -2.74, "asymmetry": 0.72, "isotope": "61Ni", "quadrupole_coupling_size_MHz": 10.7, "highest_NQR_line_MHz": 5.82}, "Ir": {"Vzz_1e21_V_per_m2": 14.0, "asymmetry": 0.61, "Vzz_axis": "at 37° to its shortest bond (to Sc)", "isotope": "191Ir", "quadrupole_coupling_size_MHz": 277, "highest_NQR_line_MHz": 147}}}, "ground_state": {"method": "r²SCAN", "program": "our DFT code", "energy_above_hull_meV_per_atom": 0, "magnetic_order": "none"}, "notes_on_the_results": {"notes": ["By Löwdin's projections in our DFT code, Ir's d orbitals hold 8.12 electrons, and dxy + dx²−y² − (dxz + dyz)/2 − dz² is 0.00, with z along the axis of Vzz. These counts move charge from anions to cations, so they compare only between sites with like neighbours, and to about 0.03 electron. A positive imbalance makes Vzz more positive, but uneven p orbitals, which aren't counted, often outweigh it.", "The gradient at Ir is less sure than the known error says.", "The gradient at Ni is less sure than the known error says. In our repeats of gradients over 0.3 × 10²¹ V/m² that passed our other checks, our DFT code's and VASP's sizes differed by over a quarter at 17 of 48 sites of Ni, against 4% of the sites of most other elements.", "At Sc1, Sc2, Sc3, Sc4 and Ni, a coarser mesh of k-points may change the gradient by up to a quarter, or by 0.04 × 10²¹ V/m² where it is small."]}, "run_times": {"this_property": ["Our DFT code, r²SCAN single point with electric field gradients (11 atoms, 960 k-points): 2.5 min on 4 vCPUs (Intel Xeon).", "Our DFT code, r²SCAN single point with electric field gradients on a coarser k-mesh as a check (11 atoms, 432 k-points): 43 s on 4 vCPUs (Intel Xeon).", "Our DFT code, r²SCAN single point (11 atoms, 432 k-points): 20 s on 16 vCPUs (AMD EPYC).", "Together these used 18 vCPU-minutes."]}}